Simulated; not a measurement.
{"fragment": "cyclo[C(CCH2)CCHCHCH]", "formula": "C7H5", "face": "CsCl-type RuSi(110)", "about": "Part of a network of reactions for the thermal atomic layer deposition of RuSi on itself. The slab was cut from the crystal at rev-vdW-DF2's lattice (a = 2.931 Å), and is 6.3 Å thick, with its lowest 50% of atoms held and Ru and Si outermost. In rev-vdW-DF2 it had the lowest surface energy of 8 endings of 5 low-index faces that aren't polar, each in its smallest cell, at chemical potentials midway between those of the film's equilibria with its two neighbouring solids. In rev-vdW-DF2's tests of this slab with Cl, CO and an adatom, a finer k-mesh than the energies' moved an energy of adsorption by up to 0.03 eV (1.5%), a wider cell (where the site was the same) by 0.02 eV (1.1%), and more held layers by 0.04 eV (2.2%), where the percentages are of those energies' mean size. The film is taken to be this form of the crystal, though it may grow in another, or be amorphous.", "method": "Plane-wave PAW DFT. rev-vdW-DF2 made the structures and vibrations, from starts that learned potentials proposed, and r²SCAN+rVV10, optB88-vdW and RPBE are single points on those structures. optB88-vdW is close kin to rev-vdW-DF2, so their agreement shows little, and RPBE has no dispersion, so it binds large fragments too weakly. A star marks what is adsorbed. Each fragment is alone in its cell on a clean face, where a film that grows is crowded and rough. Energies are electronic, with no zero-point energy unless they say so. The slab is Ru32Si32, with its lowest 32 atoms held, in a cell of 0.97 nm² by 22.5 Å, with a dipole correction. Its k-mesh is 2×2 shifted for structures and 3×3 for energies, which are extrapolated from a Gaussian smearing of 0.2 eV. Each energy had a search for lower electronic states. rev-vdW-DF2's also tested for a magnet, and the other methods have spin only where it found one. Free molecules and solids were relaxed in rev-vdW-DF2 too, in cells and meshes of their own, and each method has one cutoff for them and the slab. Atoms count as bonded within 1.22 times the sum of their covalent radii plus 0.1 Å, and hollows of different stacking aren't told apart. Wavenumbers are with the slab held still, so by the reduced mass the stretch of a bond to one of its atoms is too low, by up to about half where that atom is much the lighter.", "search": "The learned potential PET-MAD relaxed 112 starts, which were made by docking it at random sites. It then tried 96 changes to the lowest. Another learned potential relaxed 144 more starts. DFT relaxed 2 of the proposed structures.", "known_errors": ["Against 9 binding energies of H, O and small molecules on Ru, Rh and Ir, derived from measurements, the mean absolute error was 0.33 eV (29% of the mean size) in rev-vdW-DF2, 0.49 (43%) in r²SCAN+rVV10, 0.33 (29%) in optB88-vdW and 0.29 (25%) in RPBE. In rev-vdW-DF2, all of them were too strong. RPBE's error is mostly that of NH₃ and two alkanes, which it binds too weakly or not at all. In rev-vdW-DF2, 7 differences between them of over 0.2 eV (0.61 on average) were 25% off, and 100% had the right sign. So rev-vdW-DF2 missed our pass mark (0.2 eV and 25%, with differences under 50% off and 85% right in sign). Trends between faces are barely tested. No measured case had a halogen, a precursor or a large ligand, or was on Mo or a compound.", "A random 75 early fragments were searched again, about three times as hard and from another seed. In rev-vdW-DF2 that found a state over 0.1 eV lower (3% of a mean formation energy) in 6 of them, by at most 0.8 eV. The larger ones among them had had about 50 to 65 starts on PET-MAD, where later ones have 112."], "formation_energy_eV": {"reaction": "7 CH4(g) → cyclo[C(CCH2)CCHCHCH]* + 11.5 H2(g)", "rev-vdW-DF2": 7.74, "r²SCAN+rVV10": 8.71, "optB88-vdW": 7.78, "RPBE": 10.16, "range": "2.42 eV, 28% of their mean size (0.97 eV without RPBE)", "signs": "agree"}, "in_rev-vdW-DF2": {"bonded": "C to 1 Ru (×3); C to 1 Ru and 1 Si; C to 2 Ru and 1 Si", "bonds_to_the_slab_Å": {"C1–Ru(s)": [2.21], "C4–Si(s)": [1.9], "C4–Ru(s)": [2.39], "C5–Ru(s)": [2.22], "C6–Si(s)": [1.85], "C6–Ru(s)": [2.47, 2.48], "C7–Ru(s)": [2.34]}, "own_bonds_Å": {"C1–C4": 1.45, "C4–C5": 1.44, "C5–C6": 1.47, "C6–C7": 1.45, "C7–C9": 1.46, "C5–C11": 1.46, "C9–C11": 1.37}, "bader_charge_e": -1.86, "bader_charges_e": {"C1": -0.14, "C4": -0.75, "C5": -0.1, "C6": -0.83, "C7": -0.13, "C9": -0.03, "C11": -0.04}, "work_function_eV": {"clean": 5.14, "with_it": 4.68}, "d_band_centre_of_the_bonded_atoms_when_clean_eV": -1.33, "largest_move_of_a_slab_atom_Å": 0.29, "wavenumbers_cm-1": "117 129 222 241 255 318 340 383 482 500 578 627 704 713 723 746 813 880 922 934 1017 1053 1070 1105 1146 1224 1285 1305 1372 1423 1468 2985 3053 3089 3112 3131", "poses_and_their_eV_above_it_on_the_structures_mesh": [["C to 1 Ru (×3); C to 1 Ru and 1 Si; C to 2 Ru and 1 Si", 0.0], ["C to 1 Ru (×4); C to 1 Ru and 1 Si (×2); C to 1 Si", 0.6]], "structure_Å": "C1 0.00 0.00 2.01; H2 0.75 -0.45 2.67; H3 -1.02 -0.17 2.37; C4 0.28 1.33 1.51; C5 1.39 2.14 1.93; C6 1.66 3.49 1.42; C7 2.78 4.02 2.16; H8 2.88 5.08 2.39; C9 3.18 3.00 3.11; H10 3.99 3.12 3.83; C11 2.37 1.90 2.99; H12 2.44 0.99 3.58; Ru(s) 0.16 -0.71 -0.07; Si(s) -0.88 1.92 0.12; Ru(s) 2.01 1.57 -0.12; Si(s) 0.73 4.27 0.03; Ru(s) 3.57 4.04 -0.04"}, "run_times": ["a search for a fragment's poses with the learned potential PET-MAD (76 atoms): 368 s on 16 vCPUs (AMD EPYC).", "relaxations with a learned potential, and not DFT (76 atoms): 20 s on one shared H100.", "rev-vdW-DF2 relaxation of a slab, 3 runs (64 to 76 atoms): 22 to 77 s each on 16 vCPUs (AMD EPYC, Intel Xeon).", "rev-vdW-DF2 single point on a slab, with a search for lower electronic states, 3 runs (64 to 76 atoms): 13 to 154 s each on 16 vCPUs (AMD EPYC).", "r²SCAN+rVV10 single point on a slab, with a search for lower electronic states, 2 runs (64 to 76 atoms): 57 to 133 s each on 16 vCPUs (AMD EPYC, Intel Xeon).", "optB88-vdW single point on a slab, with a search for lower electronic states, 2 runs (64 to 76 atoms): 25 to 45 s each on 16 vCPUs (AMD EPYC, Intel Xeon).", "RPBE single point on a slab, with a search for lower electronic states, 2 runs (64 to 76 atoms): 15 to 22 s each on 16 vCPUs (AMD EPYC).", "rev-vdW-DF2 force constants of an adsorbate by finite differences in the DFT code, 2 runs (76 atoms): 388 to 392 s each on 16 vCPUs (AMD EPYC)."]}